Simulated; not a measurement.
{"formula": "Ni2PaTeO8", "space_group": "Cmmm", "property": "orbital make-up of the electronic states", "method": {"name": "r²SCAN+U (U = 2.4 eV on Ni), with Löwdin's projections of the states", "program": "our DFT code", "known_error": "In our tests on eleven compounds of Cr to Ni, VASP's U, which acts on other orbitals than our DFT code's, gave the d states 1 to 9 points more of the valence edge, in one made the lowest empty state another band's, and moved the d states' centre up by up to 0.4 eV and the anion's p down by up to 0.6 in the five where those were compared, while another choice of orbitals often changes a share by 10 to 60% of itself."}, "notes": ["Our DFT code projects the states on free atoms' orbitals, made orthogonal by Löwdin's method, and our own script averages over energy, so counts and shares are approximate.", "A shell's centre is the mean energy of the middle 80% of its filled states, over all its element's atoms, and its marks are the means around their 10% and 90% points. Its count includes its share of the bonds, so a formally empty shell has one too.", "What a shell has below the lowest energy that is counted, as in the 2s bands of N, O and F, is left out, so its count can be short.", "Energies are from the Fermi level, and states are counted down to −12 eV, or −17 for Te 5s. A shell may have gaps between its marks, so its centre is a mean and needn't be a level. Weight in a distant band can pull a mark far out, and the centre too.", "The U lowers the filled states of the shell that it acts on and raises the empty ones, so these figures depend on its size.", "In reality the 5f states of Pa are much changed by spin–orbit coupling and by correlation, which are left out, so their figures are only a rough guide.", "Densities of states are of both spins, and are converged to about 5%, except beside narrow peaks and in dips. Those at the Fermi level are averaged over about 0.1 eV, so beside a steep edge they take in its tail.", "The rest of the states lies in shells that aren't named, such as most elements' outer s, or in no orbital, as between the atoms. Most metals' empty p shells aren't projected on, so their neighbours' counts and shares take in part of that weight.", "The d shell of Pa is wide enough to take in part of the neighbours' states, so its weight in the filled states and at the Fermi level can be too high.", "These states are calculated without spin–orbit coupling, which would split Te 5p.", "The remaining notes are on the crystal's structure and ground state.", "Few compounds of Pa have been made, so a missing competing phase is likelier than usual.", "r²SCAN+U can choose the wrong magnetic order, or give one to a crystal that really has none."], "caution": "The crystal's structure or ground state is in some doubt; see the notes after the results.", "structure": {"cell": {"a": 6.439, "b": 6.448, "c": 6.714}, "sites": [["Ni", "4k", 0, 0, 0.2695], ["Pa", "2b", 0.5, 0, 0], ["Te", "2c", 0.5, 0, 0.5], ["O", "4g", 0.1873, 0, 0], ["O", "4h", 0.2051, 0, 0.5], ["O", "8n", 0, 0.3041, 0.2792]], "relaxed_in": "r²SCAN+U (U = 2.4 eV on Ni)", "starting_structure": "a calculated one from the Alexandria database"}, "values": {"filled_shells": {"Ni 3d": {"electrons_per_atom": 8.1, "centre_eV": -2.8, "lower_mark_eV": -5.1, "upper_mark_eV": -0.9}, "Pa 6d": {"electrons_per_atom": 1.5, "centre_eV": -3.76, "lower_mark_eV": -5.8, "upper_mark_eV": -1.7}, "Pa 5f": {"electrons_per_atom": 1.6, "centre_eV": -2.11, "lower_mark_eV": -4.3, "upper_mark_eV": -0.5}, "Te 5s": {"electrons_per_atom": 0.7, "centre_eV": -9.9, "lower_mark_eV": -11.2, "upper_mark_eV": -6.7}, "Te 5p": {"electrons_per_atom": 1.2, "centre_eV": -5.85, "lower_mark_eV": -6.8, "upper_mark_eV": -2.9}, "O 2p": {"electrons_per_atom": 4.9, "centre_eV": -2.78, "lower_mark_eV": -5.8, "upper_mark_eV": -0.6}}, "states_at_the_fermi_level_per_eV_per_atom": 0.24, "mean_states_per_eV_per_atom_in_ranges_from_the_fermi_level": {"−1.5 to 0 eV": 0.83, "−0.3 to 0 eV": 0.59, "0 to 0.3 eV": 0.23, "0 to 1.5 eV": 0.056}, "shares_at_the_fermi_level_percent": {"O 2p": 68, "Ni 3d": 19, "Pa 5f": 8, "Pa 6d": 1, "the rest": 5}, "states_at_the_fermi_level_per_eV_per_atom_of_its_element": {"Ni 3d": 0.27, "Pa 6d": 0.014, "Pa 5f": 0.22, "Te 5s": 0.002, "Te 5p": 0.007, "O 2p": 0.24}}, "ground_state": {"method": "r²SCAN+U", "program": "our DFT code", "energy_above_hull_meV_per_atom": 128, "magnetic_order": "ferromagnetic", "kind_of_order_is_decided_in_this_method": false}, "notes_on_the_results": {"notes": ["Within 1.5 eV of the Fermi level the density of states, per eV and atom and averaged over about 0.1 eV, is highest (1.21) at the lower end of that range. Within 1.5 eV of the Fermi level it is lowest (0.000) at the upper end of that range.", "The remaining notes are on the crystal's structure and ground state.", "The magnetic order is undecided, since the lowest states are too close to rank with confidence.", "The electrons with a U may settle in several states, and this is the lowest that a search found in this cell.", "The ground state's Fermi level lies about 0.5 eV below a gap of about 2.1 eV, with 1 hole between them for every 12 atoms.", "The crystal comes out as a metal with its U, which suits insulators: a U favours moments, and an order of charges or orbitals that would open a gap can be missed."]}, "run_times": {"this_property": ["Our DFT code, r²SCAN+U single point with density of states (12 atoms, 384 k-points, 2,250-point k-mesh for the density of states, spin-polarised): 2.0 min on 16 vCPUs (Intel Xeon)."]}}